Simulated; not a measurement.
{"formula": "CeO(SeO4)", "space_group": "C2/c", "property": "band gap", "method": {"name": "HSE06, without phonons or spin–orbit coupling, but for the values that name the coupling", "program": "dft", "known_error": "In our three tests on gaps that end in an empty f level, HSE06 without spin–orbit coupling lay 0 to 1.1 eV above the measured optical gap."}, "notes": ["The change that spin–orbit coupling makes to the gap is from HSE06 made self-consistent with it.", "Coordinates of k are in the reciprocal axes of the conventional cell."], "caution": "The crystal's structure or ground state is in some doubt; see the notes after the results.", "structure": {"cell": {"a": 8.484, "b": 8.064, "c": 8.107, "beta": 119.42}, "sites": [["Ce", "4a", 0, 0, 0], ["Se", "4e", 0, 0.3952, 0.25], ["O", "4e", 0, 0.9465, 0.25], ["O", "8f", -0.0118, 0.279, 0.077], ["O", "8f", 0.1805, 0.5118, 0.3334]], "relaxed_in": "r²SCAN", "starting_structure": "a calculated one from the Alexandria database"}, "values": {"band_gap_eV": 3.77, "gap_type": "direct", "valence_top_at": "zone-boundary point k = (0.5, 0.5, 0)", "conduction_bottom_at": "zone-boundary point k = (0.5, 0.5, 0)", "least_direct_gap_eV": 3.77, "band_gap_with_spin_orbit_eV": 3.68, "valence_top_with_spin_orbit_at": "zone-boundary point k = (0, 1, 0)", "conduction_bottom_with_spin_orbit_at": "zone-boundary point k = (0, 1, 0)", "least_direct_gap_with_spin_orbit_eV": 3.68}, "ground_state": {"method": "r²SCAN", "program": "dft", "energy_above_hull_meV_per_atom": 39, "band_gap_eV": 2.05, "magnetic_order": "none"}, "notes_on_the_results": {"notes": ["The conduction bands are as low at the zone-boundary point k = (0, 1, 0), to within 0.01 eV.", "The remaining notes are on the crystal's structure and ground state.", "Learned potentials relaxed some other structures of this formula and put them higher, and DFT didn't calculate them, so one may still be lower."]}, "run_times": {"this_property": ["HSE06 single point with band energies, 2 runs (14 atoms, bands at 8 k-points): 77 s (45 k-points) and 1.7 min (3×3×3 k-mesh) on 16 vCPUs.", "r²SCAN+SOC single point with band energies (14 atoms, 32 k-points, with a search for the band edges over many further k-points): 32 s on 16 vCPUs (Intel Xeon).", "HSE06+SOC single point with band energies (14 atoms, 3×3×3 k-mesh, bands at 4 k-points): 8.1 min on 16 vCPUs (Intel Xeon).", "Together these used 3.1 vCPU-hours."]}}